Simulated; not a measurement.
{"formula": "Ba2SrAs2", "space_group": "P2_1/c", "property": "spin–orbit splittings at the band edges", "method": {"name": "r²SCAN with spin–orbit coupling", "program": "dft", "known_error": "In our tests on 11 semiconductors with no atom heavier than tellurium, r²SCAN's split-off energies were typically 5% under the measured ones (in Carrier and Wei, arXiv:cond-mat/0403409), while its gaps are usually too narrow, and its spin splittings have had only one test against measurement (Sakano et al., arXiv:1205.3005)."}, "notes": ["The bands, and so the gap, were made self-consistent with spin–orbit coupling, with no atom moved.", "The crystal has an inversion, which with time reversal keeps every level twofold, so no band's spins are split.", "Coordinates of k are in the reciprocal axes of the conventional cell.", "The remaining notes are on the crystal's structure and ground state.", "The gap in r²SCAN+rVV10 is typically 20 to 30% too narrow, by our tests."], "caution": "The crystal's structure or ground state is in some doubt; see the notes after the results.", "values": {"r²SCAN_gap_without_the_coupling_eV": 1.66, "r²SCAN_gap_with_the_coupling_eV": 1.66, "valence_top_at": "zone-boundary point k = (0.5, 0, 0)", "conduction_bottom_at": "near k = (0, 0.46, 0)", "valence_spin_splitting_meV": 0, "valence_spin_splitting_coefficient_α_eV_Å": 0, "conduction_spin_splitting_meV": 0, "conduction_spin_splitting_coefficient_α_eV_Å": 0}, "structure": {"cell": {"a": 10.569, "b": 8.391, "c": 8.432, "beta": 84.67}, "sites": [["Ba", "4e", 0.0725, 0.2246, 0.4692], ["Ba", "4e", 0.3047, 0.6908, 0.5372], ["Sr", "4e", 0.3799, 0.1133, 0.6658], ["As", "4e", 0.1257, 0.5596, 0.2636], ["As", "4e", 0.372, 0.0625, 0.3067]], "relaxed_in": "r²SCAN+rVV10", "starting_structure": "a calculated one from the Alexandria database"}, "ground_state": {"method": "r²SCAN+rVV10", "program": "dft", "energy_above_hull_meV_per_atom": 38, "magnetic_order": "none"}, "notes_on_the_results": {"notes": ["Without the coupling, neither edge is a threefold level that lies clear of the other bands, so no split-off energy is given.", "The remaining notes are on the crystal's structure and ground state.", "The crystal's relaxation moved far from the starting structure."]}, "run_times": {"this_property": ["r²SCAN single point (20 atoms, 18 k-points): 17 s on 4 vCPUs (AMD EPYC).", "r²SCAN single point (20 atoms, 60 k-points): 15 s on 16 vCPUs (AMD EPYC).", "r²SCAN single point with band energies, 3 runs (20 atoms, 18 k-points): from 15 s (bands at 18 k-points) to 29 s (bands at 60 k-points) on 16 vCPUs (AMD EPYC), summing to 63 s.", "r²SCAN+SOC single point with band energies (20 atoms, 18 k-points, with a search for the band edges over many further k-points): 52 s on 16 vCPUs (AMD EPYC).", "Together these used 36 vCPU-minutes."]}}